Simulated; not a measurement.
{"formula": "BaCuPuSe3", "space_group": "Cmcm", "property": "effective masses", "method": {"name": "r²SCAN+rVV10 without spin–orbit coupling or phonons, as the bare bands' conductivity masses, averaged over each edge's carriers at 300 K", "program": "The DFT code and BoltzTraP2 26.3.1", "known_error": "We have no test on magnets or on bands as narrow as its electrons', whose masses depend strongly on the functional, and whose real carriers often hop as small polarons."}, "notes": ["A carrier's mass is the harmonic mean over directions.", "The distance to the next band is the least at one k-point, among the states within 0.1 eV of the edge.", "The moments are held in their order, which a real crystal may have lost at 300 K. Another order, even of nearly the same energy, can halve or double a heavy mass.", "Values are capped at 50 mₑ. A heavier mass is only rough, and the interpolation's noise can make it far too light.", "In reality an actinide's 5f bands are much changed by spin–orbit coupling and by correlation, which are left out, so the figures for any edge that is made of them are only a rough guide.", "The remaining notes are on the crystal's structure and ground state.", "A partly filled 5f shell has several states in r²SCAN, and a calculation can end in one that is up to 0.1 eV per atom above the lowest, with another gap and another ranking of the magnetic orders.", "r²SCAN puts the filled 5f levels of plutonium too high and the empty ones too low, so the real gap may be much wider than r²SCAN's.", "r²SCAN+rVV10 can choose the wrong magnetic order, or give one to a crystal that really has none."], "caution": "Some of these results are doubtful; see the notes after them.", "structure": {"cell": {"a": 4.2, "b": 13.925, "c": 10.793}, "sites": [["Ba", "4c", 0, 0.2541, 0.25], ["Cu", "4c", 0, 0.5334, 0.25], ["Pu", "4a", 0, 0, 0], ["Se", "4c", 0, 0.9312, 0.25], ["Se", "8f", 0, 0.3636, 0.5664]], "relaxed_in": "r²SCAN+rVV10", "starting_structure": "a calculated one from the Alexandria database"}, "values": {"electron_mass_mₑ": 5.7, "electron_masses_by_direction_mₑ": {"along c": 2.4, "along a": 9.7, "along b": "over 50"}, "electron_density_of_states_mass_mₑ": 6.2, "effective_density_of_conduction_states_at_300_K_per_cm3": 3.9e+20, "distance_to_the_next_conduction_band_of_its_spin_eV": 0.02, "hole_mass_mₑ": 0.87, "hole_masses_by_direction_mₑ": {"along c": 0.37, "along a": 1.4, "along b": "over 50"}, "hole_density_of_states_mass_mₑ": 1.5, "effective_density_of_valence_states_at_300_K_per_cm3": 4.8e+19, "distance_to_the_next_valence_band_of_its_spin_eV": 0.25}, "ground_state": {"method": "r²SCAN+rVV10", "program": "dft", "energy_above_hull_meV_per_atom": 0, "magnetic_order": "antiferromagnetic"}, "notes_on_the_results": {"notes": ["Electrons: 2.36 mₑ along c, 9.68 along a and over 3000 along b, with a harmonic mean of 5.68. Their density-of-states mass, with all bands and valleys, is 6.19 mₑ. At the edge's own wavevector, the next band of its spin lies 0.16 eV higher. Among the states within 0.1 eV of the edge, that vertical distance falls to about 0.02 eV.", "Holes: 0.37 mₑ along c, 1.39 along a and 120 along b, with a harmonic mean of 0.87. Their density-of-states mass, with all bands and valleys, is 1.54 mₑ. At the edge's own wavevector, the next band of its spin lies 0.35 eV lower. Among the states within 0.1 eV of the edge, that vertical distance falls to about 0.25 eV.", "HSE06 puts a band edge in another valley, so the masses may differ from these.", "The gap of these bands, 0.44 eV, is well under HSE06's, 1.29, so their edges may be other states than the real ones, or have other shapes.", "The magnetic cell is twice as large as the crystal's primitive cell. That folds the bands, so the next band can be the same one, brought from another wavevector.", "The remaining notes are on the crystal's structure and ground state.", "The ground state's moments on plutonium are the spins alone, without the orbital moments that spin–orbit coupling brings. The real moments on plutonium, and their order, may be quite different, or they may vanish.", "The ground state's band edges weren't searched for again with spin–orbit coupling, so its gap with that may be too wide."]}, "run_times": {"this_property": ["r²SCAN+rVV10 single point with band energies, 9 runs (24 atoms, 72 k-points, spin-polarised): from 2.7 min (bands at 1 k-point) to 22 min (bands at 154 k-points) on 16 vCPUs (Intel Xeon), summing to 97 min.", "BoltzTraP2, band interpolation and Boltzmann transport (24 atoms, 22 bands, 637 irreducible k-points): 10 s on 4 vCPUs (AMD EPYC).", "Together these used 26 vCPU-hours."]}}